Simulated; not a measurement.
{"formula": "CaAu2F8", "space_group": "P4/mcc", "property": "relaxed structure and formation energy", "method": {"name": "r²SCAN", "program": "our DFT code", "known_error": "On oxides and halides in our tests, it missed measured formation enthalpies by 0.07 eV per atom and volumes by 1% on average. Its competing phases and elements may have used any of our builds. Put on one zero, their energies agreed within 0.13 meV per atom in nine of ten, but about one magnetic run in fifty ended in another state."}, "notes": ["A learned potential took the relaxation's first steps, and DFT finished it. No distortion of lower symmetry was looked for, except any that an order of spins or orbitals brings, so the crystal may be unstable against one.", "The values with spin–orbit coupling rest on a further run, with no atom moved. All the others leave it out. In our tests on six compounds, our DFT code and VASP differed by 0.01 eV per atom on average in the coupling's effect on the formation energy.", "The hull is built from a list of measured and predicted phases of these elements, in the same method. Most of those were relaxed by a learned potential and then loosely by DFT, which in a few left the potential's cell as it was.", "In our tests the cohesive energies of 22 transition metals missed by 0.4 eV per atom on average, and a compound carries its elements' errors in proportion.", "The formation energy is relative to fcc Ca, fcc Au and F₂ molecules.", "In our tests on compounds of Rh, Ir, Pd, Pt or Au with oxygen or a halogen, the gap in r²SCAN was typically 30 to 50% narrower than HSE06's, which may itself be too wide."], "structure": {"cell": {"a": 5.806, "c": 10.513}, "sites": [["Ca", "2a", 0, 0, 0.25], ["Au", "4e", 0, 0.5, 0], ["F", "16n", 0.1417, 0.3072, 0.1278]], "relaxed_in": "r²SCAN", "before_relaxation": {"source": "a guess, made by putting other elements into another crystal's structure, and relaxing or resizing it with learned potentials", "space_group": "P4/mcc", "cell": {"a": 5.806, "c": 10.493}, "sites": [["Ca", "2a", 0, 0, 0.25], ["Au", "4e", 0, 0.5, 0], ["F", "16n", 0.1435, 0.3069, 0.1275]]}}, "values": {"formation_energy_eV_per_atom": -2.074, "energy_above_hull_meV_per_atom": 0, "cohesive_energy_eV_per_atom": 3.53, "band_gap_eV": 2.64, "gap_is_direct": true, "least_direct_gap_eV": 2.64, "density_g_per_cm3": 5.49, "volume_Å3_per_atom": 16.11, "magnetic_order": "none", "formation_energy_with_spin_orbit_eV_per_atom": -2.096, "band_gap_with_spin_orbit_eV": 2.55, "least_direct_gap_with_spin_orbit_eV": 2.55, "dimensions_of_bonding": 3, "is_polar": false, "nearest_neighbours_Å": {"Au–F": 1.93, "Ca–F": 2.35}, "neighbours": {"Ca": "8 F at 2.35 Å [CaF₈ square antiprism]", "Au": "4 F at 1.93 Å [AuF₄ square]", "F": "1 Au at 1.93 Å and 1 Ca at 2.35 Å"}, "shortest_distances_of_other_pairs_Å": {"Ca–Au": 3.92}, "lowest_mixture_of_other_formulas": [{"formula": "AuF3", "space_group": "P6_122", "share_of_atoms": 0.727, "formation_energy_eV_per_atom": -1.152, "structure_is_from": "the Materials Project"}, {"formula": "CaF2", "space_group": "Fm-3m", "share_of_atoms": 0.273, "formation_energy_eV_per_atom": -4.245, "structure_is_from": "the Materials Project"}], "energy_above_that_mixture_meV_per_atom": -78}, "notes_on_the_results": {"notes": ["Through its 8 F, Ca shares corners with 8 Au. Through its 4 F, Au shares corners with 4 Ca.", "Another structure of this formula, one built by analogy with a form of CaCu₂F₈, in space group I422, lies 15 meV per atom above the crystal.", "The relaxed crystal is itself among the listed phases, one built by analogy with a form of CdAu₂F₈.", "No moments survive from a start with parallel spins.", "The band gap is direct, at M."]}, "run_times": {"relaxation_and_ground_state": ["The learned potential PET-MAD, first guess at the structure, which DFT may not use (22 atoms): 12 s on 4 vCPUs (Intel Xeon).", "Our DFT code, r²SCAN single point, 3 runs (22 atoms): from 11 s (16 k-points) to 24 s (128 k-points) on 4 vCPUs (AMD EPYC), summing to 54 s.", "Our DFT code, r²SCAN relaxation (22 atoms, 36 k-points, 6 steps): 19 s on 4 vCPUs (AMD EPYC).", "Our DFT code, r²SCAN single point with band energies (22 atoms, 36 k-points, bands at 42 k-points): 12 s on 16 vCPUs (AMD EPYC).", "Our DFT code, r²SCAN single point with band energies, 2 runs (22 atoms, 36 k-points): 13 s (bands at 6 k-points) and 18 s (bands at 17 k-points) on 4 vCPUs (AMD EPYC).", "Our DFT code, r²SCAN+SOC single point with band energies (22 atoms, 16 k-points, bands at 9 k-points): 12 s on 16 vCPUs (AMD EPYC).", "Together these used 14 vCPU-minutes."]}}